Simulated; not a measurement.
{"formula": "Ti2Ni5Pt", "space_group": "Pbam", "property": "relaxed structure and formation energy", "method": {"name": "r²SCAN", "program": "dft", "known_error": "On alloys and other crystals with few anions or none in our tests, it missed measured formation enthalpies by 0.05 eV per atom and volumes by 1.5% on average. Its competing phases and elements may have used any of our builds. Put on one zero, their energies agreed within 0.13 meV per atom in nine of ten, but about one magnetic run in fifty ended in another state."}, "notes": ["A learned potential took the relaxation's first steps, and DFT finished it. No distortion of lower symmetry was looked for, except any that an order of spins or orbitals brings, so the crystal may be unstable against one.", "The values with spin–orbit coupling rest on a further run, with no atom moved. All the others leave it out.", "The hull is built from a list of measured and predicted phases of these elements, in the same method. Most of those were relaxed by a learned potential and then loosely by DFT, which in a few left the potential's cell as it was.", "In our tests the cohesive energies of 22 transition metals missed by 0.4 eV per atom on average, and a compound carries its elements' errors in proportion.", "The states at the Fermi level are averaged over about 0.1 eV.", "A label such as Ni1 counts that element's sites, in the structure's order.", "The formation energy is relative to ω-Ti (lower in r²SCAN than its usual form), ferromagnetic fcc Ni and fcc Pt.", "Our list of phases has no other structure of this formula, so none was compared."], "values": {"formation_energy_eV_per_atom": -0.552, "energy_above_hull_meV_per_atom": 13, "cohesive_energy_eV_per_atom": 5.34, "band_gap_eV": 0.0, "states_at_fermi_level_per_eV_per_atom": 0.18, "unenhanced_sommerfeld_coefficient_mJ_per_K2_per_mol_of_atoms": 0.43, "density_g_per_cm3": 10.06, "volume_Å3_per_atom": 12.05, "magnetic_order": "none", "formation_energy_with_spin_orbit_eV_per_atom": -0.551, "band_gap_with_spin_orbit_eV": 0.0, "states_at_fermi_level_with_spin_orbit_per_eV_per_atom": 0.16, "dimensions_of_bonding": 3, "is_polar": false, "nearest_neighbours_Å": {"Ti–Ni": 2.48, "Ni–Ni": 2.53, "Ni–Pt": 2.58}, "neighbours": {"Ti": "10 Ni at 2.48 to 2.68 Å and 2 Pt at 2.63 Å [cuboctahedron]", "Ni1": "6 Ni (2 at 2.56 and 4 at 2.57 Å), 4 Ti at 2.57 Å and 2 Pt at 2.58 Å [cuboctahedron]", "Ni2": "4 Ti at 2.48 to 2.68 Å, 6 Ni (2 at 2.53 and 4 at 2.57 Å) and 2 Pt at 2.61 Å [cuboctahedron]", "Ni3": "4 Ti (2 at 2.50 and 2 at 2.58 Å), 7 Ni at 2.53 to 2.58 Å and 1 Pt at 2.60 Å [cuboctahedron]", "Pt": "8 Ni (2 at 2.58, 2 at 2.60 and 4 at 2.61 Å) and 4 Ti at 2.63 Å [cuboctahedron]"}, "shortest_distances_of_other_pairs_Å": {"Ti–Ti": 3.57, "Pt–Pt": 3.62}, "lowest_mixture_of_other_formulas": [{"formula": "TiNi3", "space_group": "P6_3/mmc", "share_of_atoms": 0.5, "formation_energy_eV_per_atom": -0.465, "structure_is_from": "the Materials Project"}, {"formula": "TiNi2Pt", "space_group": "Cmcm", "share_of_atoms": 0.5, "formation_energy_eV_per_atom": -0.666, "structure_is_by_analogy": true}], "energy_above_that_mixture_meV_per_atom": 13}, "structure": {"cell": {"a": 5.164, "b": 10.313, "c": 3.621}, "sites": [["Ti", "4g", 0.239, 0.1307, 0], ["Ni", "2b", 0, 0, 0.5], ["Ni", "4g", 0.2432, 0.8712, 0], ["Ni", "4h", 0.0017, 0.2482, 0.5], ["Pt", "2d", 0, 0.5, 0.5]], "relaxed_in": "r²SCAN", "before_relaxation": {"source": "a calculated one from the Alexandria database", "space_group": "Pbam", "cell": {"a": 5.208, "b": 10.406, "c": 3.665}, "sites": [["Ti", "4g", 0.2403, 0.1303, 0], ["Ni", "2b", 0, 0, 0.5], ["Ni", "4g", 0.2432, 0.8713, 0], ["Ni", "4h", 0.0019, 0.2481, 0.5], ["Pt", "2d", 0, 0.5, 0.5]]}}, "notes_on_the_results": {"notes": ["The relaxed crystal is itself among the listed phases, one from Alexandria.", "No lower state came from starting with parallel spins.", "Its electrons could fill whole bands, but these overlap the next by at least 0.93 eV."]}, "run_times": {"relaxation_and_ground_state": ["The learned potential PET-OMat, first guess at the structure, which DFT may not use (16 atoms): 8 s on 4 vCPUs (Intel Xeon).", "r²SCAN single point, 2 runs (16 atoms): 32 s (60 k-points, spin-polarised) and 32 s (180 k-points, light settings) on 4 vCPUs (Intel Xeon).", "r²SCAN single point, 3 runs (16 atoms): from 8 s (180 k-points, spin-polarised, light settings) to 11 s (448 k-points) on 16 vCPUs (AMD EPYC), summing to 30 s.", "r²SCAN relaxation (16 atoms, 210 k-points, 5 steps): 27 s on 16 vCPUs (Intel Xeon).", "r²SCAN single point with band energies (16 atoms, 240 k-points, bands at 228 k-points): 24 s on 16 vCPUs (AMD EPYC).", "r²SCAN single point with density of states (16 atoms, 96 k-points, 768-point k-mesh for the density of states): 9 s on 16 vCPUs (Intel Xeon).", "r²SCAN+SOC single point with density of states (16 atoms, 96 k-points, 768-point k-mesh for the density of states): 2.8 min on 16 vCPUs (Intel Xeon).", "Together these used 74 vCPU-minutes."]}}